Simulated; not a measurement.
{"formula": "Y4AgAu2", "space_group": "R-3m", "property": "plasma frequency and Fermi velocity", "method": {"name": "r²SCAN", "program": "The DFT code and BoltzTraP2 26.3.1", "known_error": "In our tests on 28 metals, its plasma frequencies missed the measured ones by 13% in the median and were mostly too high, most of all in the magnets Fe and FeSn, at 1.7 and 2.6 times the measured."}, "notes": ["BoltzTraP2 interpolated the bands from 826 irreducible k-points. The sums over the Fermi surface are at 300 K, without spin–orbit coupling. The plasma frequency is Drude's, unscreened. All electrons are taken to have one mean free path λ, which isn't calculated. Correlations that make electrons heavier are left out."], "structure": {"cell": {"a": 5.04, "c": 24.556}, "sites": [["Y", "6c", 0, 0, 0.1265], ["Y", "6c", 0, 0, 0.3774], ["Ag", "3a", 0, 0, 0], ["Au", "6c", 0, 0, 0.2474]], "relaxed_in": "r²SCAN", "starting_structure": "a calculated one from the Alexandria database"}, "values": {"plasma_frequency_eV": 2.75, "rms_fermi_velocity_1e5_m_per_s": 2.99, "resistivity_times_mean_free_path_1e-16_ohm_m2": 20.7, "lowest_plasma_frequency_eV": 2.32, "highest_plasma_frequency_eV": 2.95, "resistivity_times_mean_free_path_along_best_axis_1e-16_ohm_m2": 18.4, "resistivity_times_mean_free_path_along_worst_axis_1e-16_ohm_m2": 27.2}, "ground_state": {"method": "r²SCAN", "program": "dft", "energy_above_hull_meV_per_atom": 94, "magnetic_order": "none"}, "notes_on_the_results": {"notes": ["The plasma frequency is 2.95 eV in the ab plane and 2.32 along c, with a root mean square of 2.75. On their own k-mesh, these sums have 0.84 states per eV and atom at the Fermi level.", "The resistivity times λ is 18.4 × 10⁻¹⁶ Ω m² in the ab plane and 27.2 along c, with a harmonic mean of 20.7."]}, "run_times": {"this_property": ["r²SCAN single point with band energies, 2 runs (7 atoms, 256 k-points): 12 s (bands at 58 k-points) and 26 s (bands at 132 k-points) on 4 vCPUs (Intel Xeon).", "r²SCAN single point with band energies, 5 runs (7 atoms, 256 k-points): from 7 s (bands at 290 k-points) to 21 s (bands at 826 k-points) on 16 vCPUs, summing to 57 s.", "BoltzTraP2, band interpolation and Boltzmann transport, 4 runs (7 atoms): from 3 s (6 bands, 58 irreducible k-points) to 5 s (7 bands, 826 irreducible k-points) on 4 vCPUs (AMD EPYC), summing to 16 s.", "Together these used 19 vCPU-minutes."]}}